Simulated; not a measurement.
{"formula": "Nb6Mo5Co", "space_group": "Immm", "property": "magnetic ground state among collinear orders", "method": {"name": "r²SCAN", "program": "dft", "known_error": "On metals of V to Ni other than oxides and halides in our tests, it told rightly whether a magnet has a net moment or is an antiferromagnet in 82 of 96, made strong magnets' net moments 14% too large on average, and gave moments to 13 of 22 that have no magnetic order. Its competing phases and elements may have used any of our builds. Put on one zero, their energies agreed within 0.13 meV per atom in nine of ten, but about one magnetic run in fifty ended in another state."}, "notes": ["The moments are spins alone, and a site's is that within a sphere whose radius is about 0.4 of its atom's shortest bond.", "A label such as Mo1 counts that element's sites, in the structure's order.", "r²SCAN puts the magnetic metals Cr, Fe and Co too low in energy beside many of their compounds, so one that has been made can seem unstable, most of all where that element is among its competing phases.", "Plain r²SCAN's moments in the antiferromagnetic metals that we tested were about right where the measured ones are large, but 1 to 2 μB too high where those are about 2 μB or less. Plain r²SCAN also gives moments, small or large, to many metals that have no magnetic order."], "caution": "Some of these results are doubtful; see the notes after them.", "structure": {"cell": {"a": 4.515, "b": 6.394, "c": 13.597}, "sites": [["Nb", "4g", 0, 0.2502, 0], ["Nb", "8l", 0, 0.2498, 0.3341], ["Mo", "2b", 0, 0.5, 0.5], ["Mo", "4i", 0, 0, 0.1671], ["Mo", "4j", 0.5, 0, 0.3365], ["Co", "2c", 0.5, 0.5, 0]], "relaxed_in": "r²SCAN", "starting_structure": "a calculated one from the Alexandria database"}, "values": {"magnetic_order": "antiferromagnetic", "kind_of_order_is_decided_in_this_method": true, "net_moment_μB_per_formula_unit": 0.0, "site_moments_μB": {"Mo1": [0.04, -0.04], "Co": [1.47, -1.47]}, "list_of_orders": [{"order": "the ground state's order (spins opposed in all of the Co–Co pairs at 4.52 Å, none at 6.39 Å and half at 7.84 Å)", "energy_meV_per_magnetic_atom": -22}, {"order": "spins opposed in all of the Co–Co pairs at 4.52 Å, all at 6.39 Å and half at 7.84 Å", "energy_meV_per_magnetic_atom": -8.6}, {"order": "parallel spins", "energy_meV_per_magnetic_atom": 0}, {"order": "spins opposed in none of the Co–Co pairs at 4.52 Å, none at 6.39 Å and all at 7.84 Å", "energy_meV_per_magnetic_atom": 8.2}]}, "ground_state": {"method": "r²SCAN", "program": "dft", "energy_above_hull_meV_per_atom": 28}, "notes_on_the_results": {"notes": ["By their coarse meshes of k-points, the list's energies can be several meV off.", "Spins are opposed in all of the Co–Co pairs at 4.51 Å and in none at 6.39 Å. The spins form alternating (101) layers, 4.3 Å apart.", "This is the lowest state found from six collinear starts. The list's distances and energies, per Co, are from rougher runs with fewer k-points, on the structure relaxed from parallel spins. With the two compared states relaxed and with the full k-points, this state lies 21 meV per Co below parallel spins. The list leaves out further states, from +8.3 up."]}}